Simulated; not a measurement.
{"formula": "Ra3Al2Ge2", "space_group": "Immm", "property": "relaxed structure and formation energy", "method": {"name": "r²SCAN", "program": "dft", "known_error": "On alloys and other crystals with few anions or none in our tests, it missed measured formation enthalpies by 0.05 eV per atom and volumes by 1.5% on average."}, "notes": ["A learned potential took the relaxation's first steps, and DFT finished it. No distortion of lower symmetry was looked for, except any that an order of spins or orbitals brings, so the crystal may be unstable against one.", "The values with spin–orbit coupling rest on a further run, with no atom moved. All the others leave it out.", "The hull is built from a list of measured and predicted phases of these elements, in the same method. Most of those were relaxed by a learned potential and then loosely by DFT, which in a few left the potential's cell as it was.", "The states at the Fermi level are averaged over about 0.1 eV.", "A label such as Ra1 counts that element's sites, in the structure's order.", "The formation energy is relative to bcc Ra, fcc Al and diamond Ge.", "Our list of phases has no other structure of this formula, so none was compared.", "Nearly all the compounds of Ra from which the hull is built are copies of like elements' compounds, so a missing competing phase is likelier than usual.", "Radium has no stable isotope, so this crystal is radioactive."], "values": {"formation_energy_eV_per_atom": -0.446, "energy_above_hull_meV_per_atom": 0, "cohesive_energy_eV_per_atom": 3.21, "band_gap_eV": 0.0, "states_at_fermi_level_per_eV_per_atom": 0.39, "unenhanced_sommerfeld_coefficient_mJ_per_K2_per_mol_of_atoms": 0.91, "density_g_per_cm3": 6.05, "volume_Å3_per_atom": 34.38, "magnetic_order": "none", "formation_energy_with_spin_orbit_eV_per_atom": -0.451, "band_gap_with_spin_orbit_eV": 0.0, "states_at_fermi_level_with_spin_orbit_per_eV_per_atom": 0.38, "dimensions_of_bonding": 3, "is_polar": false, "nearest_neighbours_Å": {"Al–Al": 2.61, "Al–Ge": 2.61, "Ra–Ge": 3.62, "Ra–Al": 3.63}, "neighbours": {"Ra1": "8 Al at 3.70 Å, 4 Ge at 3.80 Å and 6 Ra (4 at 4.36 and 2 at 4.41 Å)", "Ra2": "5 Ge (4 at 3.62 and 1 at 3.75 Å), 2 Al at 3.63 Å and 8 Ra (2 at 4.36, 4 at 4.39 and 2 at 4.41 Å)", "Al": "1 Al at 2.61 Å, 2 Ge at 2.61 Å and 6 Ra (2 at 3.63 and 4 at 3.70 Å)", "Ge": "2 Al at 2.61 Å (115° apart) and 7 Ra (4 at 3.62, 1 at 3.75 and 2 at 3.80 Å)"}, "lowest_mixture_of_other_formulas": [{"formula": "Ra10Al3Ge7", "space_group": "P6_3/mcm", "share_of_atoms": 0.714, "formation_energy_eV_per_atom": -0.489, "structure_is_by_analogy": true}, {"formula": "RaAl4", "space_group": "I4/mmm", "share_of_atoms": 0.179, "formation_energy_eV_per_atom": -0.185, "structure_is_by_analogy": true}, {"formula": "RaAlGe", "space_group": "P-6m2", "share_of_atoms": 0.107, "formation_energy_eV_per_atom": -0.44, "structure_is_by_analogy": true}], "energy_above_that_mixture_meV_per_atom": -16}, "structure": {"cell": {"a": 4.409, "b": 5.339, "c": 20.445}, "sites": [["Ra", "2a", 0, 0, 0], ["Ra", "4j", 0.5, 0, 0.184], ["Al", "4i", 0, 0, 0.4362], ["Ge", "4j", 0.5, 0, 0.3675]], "relaxed_in": "r²SCAN", "before_relaxation": {"source": "a guess, made by putting other elements into another crystal's structure, with its cell estimated from like compounds, by learned potentials and a fit to DFT's volumes", "space_group": "Immm", "cell": {"a": 4.361, "b": 5.331, "c": 20.374}, "sites": [["Ra", "2a", 0, 0, 0], ["Ra", "4j", 0.5, 0, 0.1835], ["Al", "4i", 0, 0, 0.435], ["Ge", "4j", 0.5, 0, 0.3661]]}}, "notes_on_the_results": {"notes": ["The relaxed crystal is itself among the listed phases, one built by analogy with a form of Ba₃Al₂Ge₂.", "No moments survive from a start with parallel spins."]}, "run_times": {"relaxation_and_ground_state": ["The learned potential PET-MAD, first guess at the structure, which DFT may not use (7 atoms): 10 s on 4 vCPUs (AMD EPYC).", "r²SCAN single point, 4 runs (7 atoms): from 16 s (128 k-points, light settings) to 34 s (48 k-points, spin-polarised) on 4 vCPUs (Intel Xeon), summing to 1.8 min.", "r²SCAN relaxation (7 atoms, 160 k-points, 6 steps): 26 s on 16 vCPUs (Intel Xeon).", "r²SCAN single point with band energies (7 atoms, 240 k-points, bands at 176 k-points): 13 s on 16 vCPUs (Intel Xeon).", "r²SCAN single point with density of states (7 atoms, 144 k-points, 1,152-point k-mesh for the density of states): 11 s on 16 vCPUs (Intel Xeon).", "r²SCAN+SOC single point with density of states (7 atoms, 144 k-points, 1,152-point k-mesh for the density of states): 63 s on 16 vCPUs (AMD EPYC).", "Together these used 38 vCPU-minutes."]}}